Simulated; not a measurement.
{"step": "Al(N(CH3)2)(iPr-amd)* → Al(N(CH3)2)* + iPr-amd*", "abbreviations": {"iPr-amd": "N,N'-diisopropylacetamidinate, C8H17N2"}, "face": "NiAl(110)", "about": "Part of a network of reactions for the thermal atomic layer deposition of NiAl on itself. The slab was cut from the crystal at rev-vdW-DF2's lattice (a = 2.881 Å), and is 6.2 Å thick, with its lowest 50% of atoms held and Al and Ni outermost. In rev-vdW-DF2 it had the lowest surface energy of 8 endings of 5 low-index faces that aren't polar, each in its smallest cell, at chemical potentials midway between those of the film's equilibria with its two neighbouring solids. In rev-vdW-DF2's tests of this slab with Cl, CO and an adatom, a finer k-mesh than the energies' moved an energy of adsorption by up to 0.02 eV (1.2%), a wider cell (where the site was the same) by 0.01 eV (1.1%), and more held layers by 0.04 eV (2.9%), where the percentages are of those energies' mean size.", "method": "Plane-wave PAW DFT in our DFT code. rev-vdW-DF2 made the structures and vibrations, from starts that learned potentials proposed, and r²SCAN+rVV10, optB88-vdW and RPBE are single points on those structures. optB88-vdW is close kin to rev-vdW-DF2, so their agreement shows little, and RPBE has no dispersion, so it binds large fragments too weakly. A star marks what is adsorbed. Each fragment is alone in its cell on a clean face, where a film that grows is crowded and rough. Energies are electronic, with no zero-point energy unless they say so. The slab is Al56Ni56, with its lowest 56 atoms held, in a cell of 1.64 nm² by 25 Å, with a dipole correction. Its k-mesh is 2×2 shifted for structures and 3×3 for energies, which are extrapolated from a Gaussian smearing of 0.2 eV. Each energy had a search for lower electronic states. rev-vdW-DF2's also tested for a magnet, and the other methods have spin only where it found one. Wavenumbers are with the slab held still, so by the reduced mass the stretch of a bond to one of its atoms is too low, by up to about half where that atom is much the lighter. Reactants and products are each at their lowest found, and apart, from runs that aren't among those timed here. Atoms count as bonded within 1.22 times the sum of their covalent radii plus 0.1 Å, and hollows of different stacking aren't told apart.", "search": "The learned potential PET-MAD began 32 scans, and refined the lowest. Another learned potential climbed from 32 copies of the lowest tops. DFT tried 3 of the lowest paths, and a lower one may exist. Moves between sites and conformers are taken to be faster than the step. One calculator jumped between all these structures, which is the likely cause of any warning on its trajectory's energy.", "known_errors": ["Against 15 barriers of small molecules on Ru, Rh, Ir and NiAl, derived from measurements (three are those of functionals that match molecular beams, one of them RPBE), the mean absolute error was 0.41 eV (46% of the mean size) in rev-vdW-DF2, 0.50 (55%) in r²SCAN+rVV10, 0.35 (39%) in optB88-vdW and 0.16 (18%) in RPBE. On average rev-vdW-DF2 put the 7 from the gas 0.56 eV (77%) too low, the 5 splittings on the surface 0.29 eV (31%) too low and the 3 recombinations 0.28 eV (22%) too high. In rev-vdW-DF2, 29 differences between them of over 0.2 eV (0.87 on average) were 58% off, and 86% had the right sign. So rev-vdW-DF2 missed our pass mark (0.2 eV and 25%, with differences under 50% off and 85% right in sign). RPBE met it. Trends between faces are barely tested. No measured case had a halogen, a precursor or a large ligand, or was on Mo or a silicide.", "In all 26 whole reactions that were checked against tabulated enthalpies (of metal halides, carbonyls and RuO₄), all four methods put the way from the gaseous precursor to the film too far uphill, by a mean 1.6 to 1.9 eV a molecule (47% to 57% of the mean size). Their spread doesn't show this error, and how it's shared among the steps is unknown.", "A random 162 steps were searched again on PET-MAD alone, about three times as hard and from another seed. In rev-vdW-DF2 its top was over 0.1 eV lower (about 14% of a typical barrier) in 24, and that much higher in 11. Only 10 of the lower ones were converged saddles that lead to the products, and those were at most 0.5 eV lower.", "As a test of the program alone, VASP made r²SCAN+rVV10 single points on the same structures for 1099 steps of smaller fragments without spin. Its barriers differed from our DFT code's by a mean 0.004 eV (0.6% of their mean size), and by at most 0.03."], "outcome": "The top is a saddle that was converged on DFT's forces, with a negative curvature along its mode. DFT relaxations from its two sides gave the structures before and after it. Those could stop at 0.05 eV/Å, so either may be a shelf and no true minimum. It's the highest point of a path of several stages, not all of which DFT followed.", "top_above_the_reactants_eV": {"rev-vdW-DF2": 1.44, "r²SCAN+rVV10": 1.53, "optB88-vdW": 1.47, "RPBE": 1.68, "range": "0.24 eV, 16% of their mean size (0.09 eV without RPBE)"}, "reaction_energy_eV": {"rev-vdW-DF2": 0.99, "r²SCAN+rVV10": 1.01, "optB88-vdW": 1.06, "RPBE": 0.99, "range": "0.07 eV, 7% of their mean size (0.07 eV without RPBE)", "signs": "agree"}, "rates": {"about": "By transition-state theory, at kT/h over the highest in free energy of the top and the two sides, with no tunnelling, diffusion or count of equivalent paths. Where two fragments meet, a constant is per site, and is to be multiplied by both coverages. The adsorbate's atoms vibrate harmonically on a rigid slab, with imaginary modes and those under 50 cm⁻¹ raised to that, which understates the entropy of what is loosely bound.", "°C": [200, 300, 400], "forward": {"rev-vdW-DF2_zero_point_change_to_the_top_eV": -0.07, "rev-vdW-DF2_prefactor_over_the_top_at_300_°C_per_s": "2.4e+13", "log10_rate_constant_per_s": {"rev-vdW-DF2": [-1.3, 1.3, 3.2], "r²SCAN+rVV10": [-2.2, 0.6, 2.6], "optB88-vdW": [-1.5, 1.1, 3.0], "RPBE": [-3.8, -0.7, 1.4], "range": [2.5, 2.0, 1.8], "range_without_RPBE": [0.9, 0.7, 0.6]}}, "backward": {"rev-vdW-DF2_zero_point_change_to_the_top_eV": -0.01, "rev-vdW-DF2_prefactor_over_the_top_at_300_°C_per_s": "1.8e+12", "log10_rate_constant_per_s": {"rev-vdW-DF2": [7.6, 8.4, 9.0], "r²SCAN+rVV10": [6.9, 7.8, 8.5], "optB88-vdW": [8.1, 8.8, 9.3], "RPBE": [5.1, 6.3, 7.2], "range": [3.0, 2.5, 2.1], "range_without_RPBE": [1.2, 1.0, 0.8]}}}, "in_rev-vdW-DF2": {"apart": {"Al(N(CH3)2)(iPr-amd)*": "Al to 2 Al and 1 Ni; N to 1 Al", "Al(N(CH3)2)*": "Al to 2 Al and 2 Ni", "iPr-amd*": "N to 1 Al (×2)"}, "along_the_path": {"before": {"eV_against_the_top_on_the_structures_mesh": -0.51, "parting_Al1–N7_Å": 2.04, "bonded": "Al to 2 Al and 2 Ni; N to 1 Al (×2)"}, "top": {"eV_against_the_top_on_the_structures_mesh": 0.0, "parting_Al1–N7_Å": 3.59, "bonded": "Al to 2 Al and 1 Ni; N to 1 Al (×2)"}, "after": {"eV_against_the_top_on_the_structures_mesh": -0.45, "parting_Al1–N7_Å": 4.22, "bonded": "Al to 2 Al and 2 Ni; N to 1 Al (×2)"}}, "at_the_top": {"bonds_to_the_slab_Å": {"Al1–Ni(s)": [2.2], "Al1–Al(s)": [2.84, 2.88], "N7–Al(s)": [1.99], "N18–Al(s)": [1.98]}, "own_bonds_Å": {"C2–C6": 1.51, "C6–N7": 1.34, "N7–C8": 1.49, "C8–C10": 1.53, "C8–C14": 1.53, "C6–N18": 1.34, "N18–C19": 1.49, "C19–C21": 1.53, "C19–C25": 1.53, "Al1–N33": 1.78, "C29–N33": 1.45, "N33–C34": 1.45}, "bader_charge_e": -0.21, "bader_charges_e": {"Al1": 1.51, "C2": 0.02, "C6": 1.01, "N7": -1.34, "C8": 0.31, "C10": 0.01, "C14": 0.02, "N18": -1.34, "C19": 0.31, "C21": 0.02, "C25": 0.01, "C29": 0.36, "N33": -1.43, "C34": 0.35}, "work_function_eV": {"clean": 4.87, "with_it": 3.73}, "d_band_centre_of_the_bonded_atoms_when_clean_eV": -1.54, "largest_move_of_a_slab_atom_Å": 0.22, "wavenumbers_cm-1": "15 39 46 53 57 71 77 90 93 116 120 149 152 156 171 175 178 183 204 218 225 238 239 244 261 280 314 324 378 383 408 417 432 479 570 573 658 708 767 795 866 897 899 913 929 930 972 988 1007 1027 1055 1074 1107 1114 1117 1120 1121 1149 1157 1168 1260 1275 1281 1312 1333 1341 1344 1352 1363 1364 1398 1404 1415 1419 1419 1422 1424 1428 1429 1437 1439 1442 1446 1448 1454 1459 1467 1478 2638 2653 2856 2867 2892 2904 2928 2931 2934 2935 2968 2974 2992 2994 2994 2994 2998 3005 3007 3014 3018 3066 3104", "structure_Å": "Al1 0.00 0.00 1.88; C2 0.77 4.01 4.28; H3 0.75 5.08 4.53; H4 1.67 3.59 4.73; H5 -0.10 3.53 4.74; C6 0.78 3.84 2.78; N7 -0.35 3.56 2.12; C8 -1.69 3.78 2.72; H9 -2.35 3.82 1.81; C10 -1.90 5.14 3.40; H11 -1.37 5.93 2.85; H12 -2.98 5.38 3.38; H13 -1.58 5.16 4.45; C14 -2.23 2.61 3.53; H15 -1.66 2.40 4.45; H16 -2.23 1.68 2.93; H17 -3.28 2.81 3.81; N18 1.92 4.01 2.10; C19 3.26 4.00 2.73; H20 3.95 4.05 1.85; C21 3.65 2.69 3.42; H22 3.19 2.54 4.40; H23 3.38 1.84 2.77; H24 4.74 2.67 3.56; C25 3.59 5.25 3.55; H26 4.69 5.32 3.68; H27 3.14 5.25 4.55; H28 3.26 6.16 3.02; C29 1.01 -0.05 4.57; H30 0.74 0.69 5.35; H31 1.90 0.32 4.05; H32 1.28 -0.99 5.10; N33 -0.09 -0.27 3.64; C34 -1.28 -0.81 4.28; H35 -1.68 -0.12 5.05; H36 -1.07 -1.78 4.77; H37 -2.08 -0.98 3.54; Al(s) 2.05 -0.43 -0.03; Al(s) -0.35 -2.10 -0.05; Ni(s) -0.39 0.49 -0.22; Al(s) -0.40 2.99 0.21; Al(s) 1.99 4.58 0.20"}}, "notes": ["Whatever has over nine atoms other than H is in a wider cell than the rest. Each energy is taken against its own cell's clean slab."], "doubts": ["Some of these results are doubtful; see the notes after them."], "notes_on_the_results": {"doubts": ["On a rigid slab the saddle has no imaginary mode, so its lowest one is left out of the rates."]}, "run_times": ["a search for a fragment's poses with the learned potential PET-MAD (149 atoms): 1,382 s on 16 vCPUs (AMD EPYC).", "a search for a step's saddles with the learned potential PET-MAD (149 atoms): 3,167 s on 16 vCPUs (AMD EPYC).", "rev-vdW-DF2 search for a saddle and its ends in our DFT code, with the learned potential PET-MAD choosing the steps, 2 runs (149 atoms): 3,306 to 5,836 s each on 16 vCPUs (Intel Xeon).", "rev-vdW-DF2 relaxation of a slab in our DFT code (112 atoms): 39 s on 16 vCPUs (AMD EPYC).", "rev-vdW-DF2 single point on a slab in our DFT code, with a search for lower electronic states, 3 runs (112 to 149 atoms): 30 to 522 s each on 16 vCPUs (AMD EPYC, Intel Xeon).", "r²SCAN+rVV10 single point on a slab in our DFT code, with a search for lower electronic states, 2 runs (112 to 149 atoms): 181 to 238 s each on 16 vCPUs (AMD EPYC).", "optB88-vdW single point on a slab in our DFT code, with a search for lower electronic states, 2 runs (112 to 149 atoms): 49 to 113 s each on 16 vCPUs (AMD EPYC).", "RPBE single point on a slab in our DFT code, with a search for lower electronic states, 2 runs (112 to 149 atoms): 39 to 91 s each on 16 vCPUs (AMD EPYC, Intel Xeon).", "searches for saddles and their ends with a learned potential, and not DFT (149 atoms): 28 s on one shared H100.", "rev-vdW-DF2 force constants of an adsorbate by finite differences in our DFT code, 7 runs (149 atoms): 781 to 3,454 s each on 16 vCPUs (AMD EPYC, Intel Xeon)."]}